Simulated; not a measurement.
{"formula": "CaCu2Si2", "space_group": "I4/mmm", "property": "surface energy and work function", "of": {"face": "(1 0 1)", "termination": "half a plane of Ca, with Cu at 0.93 Å beneath it as cut"}, "method": {"name": "r²SCAN on a slab", "program": "dft", "known_error": "In our r²SCAN tests, work functions were 0.2 eV too low on average and up to 0.7 (37 faces of 16 crystals), and five elements' mean surface energies within 21% of measurement; compounds' are untested."}, "notes": ["The surface stress is rough: in our test on one face of a metal, it went from 0.8 to 1.9 N/m with the mesh and the thickness.", "The cut leaves half of one plane on each side, and a face that ends in a whole plane can have very different values.", "The cut breaks 18.6 Ca–Cu (3.18 Å), 18.6 Ca–Si (3.09 Å), 9.3 Cu–Cu (2.85 Å) and 9.3 Cu–Si (2.39 Å) bonds per nm², for the two new faces together.", "The slab is bare and stoichiometric. A learned potential (PET-OMat) chose its cut and starting positions, from which r²SCAN relaxed it. A reconstruction may have been missed, and no other thickness was tried."], "values": {"surface_energy_J_per_m2": 1.29, "work_function_eV": 2.72, "tensile_surface_stress_averaged_over_directions_N_per_m": 0.5, "outer_atoms_move_out_from_slab_middle_A": {"Ca": -0.19}}, "structure": {"cell": {"a": 4.035, "c": 9.855}, "sites": [["Ca", "2a", 0, 0, 0], ["Cu", "4d", 0, 0.5, 0.25], ["Si", "4e", 0, 0, 0.3798]], "relaxed_in": "r²SCAN", "starting_structure": "a measured one from the Crystallography Open Database", "slab": {"atoms": 40, "thickness_A": 14.9, "surface_cell": {"a": 5.69, "b": 8.06, "gamma": 110.6}}}, "ground_state": {"method": "r²SCAN", "program": "dft", "energy_above_hull_meV_per_atom": 0, "magnetic_order": "none"}, "notes_on_the_results": {"notes": ["Another cut of this face gives 1.37 J/m², as the mean of its two sides."]}, "run_times": {"this_property": ["The learned potential PET-OMat, first guess at the structure, which DFT may not use (5 atoms): 9 s on 4 vCPUs (AMD EPYC).", "The learned potential PET-OMat, screening and relaxations of candidate slabs, 4 runs (at most 112 atoms): from 21 s (1 face) to 2.5 min (13 faces) on 16 vCPUs, summing to 4.1 min.", "r²SCAN relaxation in a fixed cell, 5 runs (cell with vacuum): from 18 s (15 atoms, 81 k-points, 4 steps) to 72 s (40 atoms, 35 k-points, 5 steps) on 16 vCPUs (AMD EPYC), summing to 3.6 min.", "r²SCAN single point, 6 runs: from 19 s (10 atoms, 1,372 k-points) to 71 s (40 atoms, 70 k-points, cell with vacuum) on 16 vCPUs (AMD EPYC), summing to 4.4 min.", "r²SCAN single point, 4 runs: from 19 s (5 atoms, 14×14×14 k-mesh) to 65 s (5 atoms, 2,548 k-points) on 4 vCPUs (AMD EPYC), summing to 2.7 min.", "Together these used 3.4 vCPU-hours.", "These runs were for 5 cuts of its faces together."]}}